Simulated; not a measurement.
{"material": "YNiB4", "space_group": "I4/mmm (139)", "method": "Plane-wave PAW DFT in our DFT code, on a perfect, fully ordered crystal, which may really be disordered, or stable only at another pressure or temperature. The main method, r²SCAN, relaxed it at 0 K within its space group, and searched its primitive cell for a lower electronic or magnetic state. Its Fermi surface is in r²SCAN, PBEsol, LAK (the meta-GGA of Lebeda, Aschebrock and Kümmel), HSE06 and r²SCAN with spin–orbit coupling, all from that structure and any moments, with no further search. Spin–orbit coupling is left out unless it's named. The interpolated bands were cut into sheets at a row of energies, for a thermal mean at 295 K, and Chambers's formula was summed over the electrons' semiclassical orbits on them, without magnetic breakdown. Except in any section on phonons, the scattering isn't calculated. Every state is assumed to have either the same mean free path λ or the same relaxation time, whose size then cancels from the weak-field Hall coefficient. In r²SCAN, LAK, HSE06 and r²SCAN with spin–orbit coupling the sheets are the program's coarser ones, since the run with the usual ones failed. The Hall tensors for assumed scattering in r²SCAN, LAK, HSE06 and r²SCAN with spin–orbit coupling, at 295 K, and any bands' parts of them, come instead from further runs, in which our own code summed the weak-field limit of Chambers's formula over the sheets' triangles, with no orbits. Those sheets were cut at the usual accuracy, though in LAK, HSE06 and r²SCAN with spin–orbit coupling without the program's optional refinement.", "definitions": "The Hall tensor R is that of E = (R B) × J, and is negative for electrons. Its mean is a third of its trace. The Hall density is 1/|eR|, from that mean, and counts the carriers only for a single round pocket. ρλ is the resistivity times an equal path, and its mean is that of the mean conductivity. The Hall mobility is the size of the mean R over the mean resistivity, so in an anisotropic metal it mixes directions. It's left out where the anisotropy is extreme, or puts it above the mobility for every choice of axes. The ballistic conductance is per area of the named plane. x lies along a, y in the plane of a and b, and z at right angles to both.", "tests": "Our tests, as shares of a Hall tensor's largest component (or of 0.5e-10 m³/C, if that is more), for assumed scattering: in the main method, finer meshes and sheets moved about 4,000 metals' tensors at 0 K by a median 0.3%, about one in 100 by over 10%, and the worst by 56%. Our own sum over the triangles stands in for the orbits where the usual sheets failed, where ρλ differs over tenfold between directions, or where the tensors at 0 and 295 K lie very far apart. In PBEsol, VASP with BoltzTraP2 repeated 131 cells of up to 8 atoms within a median 2.5% for equal paths and 5% for equal times, though a tenth were over about 20% off, and the worst 73%. The finer settings moved the mean transverse magnetoresistance at 100 T nm by a median 0.3% of itself and up to 20%, where it's over 0.001%. HSE06's k-mesh is twice as coarse as the others', and neither it nor the phonons' meshes were tested.", "lab_check": "Our Hall coefficients missed their lab check, which was fixed beforehand for equal paths. In 15 nonmagnetic compounds at room temperature, two of them silicides and none an aluminide, the main method's differed from the measured ones by a median 59%, with one sign wrong, and 5 of 14 elements' signs were wrong too. For equal times the compounds' differed by 57%, with no sign wrong. With the phonons' own scattering they differed by 39%, with no sign wrong, in the 14 that gave a value. Most of the measurements are of films or were read off figures, and three doubtful ones were left out. Other studies of three of our worst misses, which we looked for only afterwards, differ from those used by up to tenfold and lie nearer to ours, so these figures may overstate our errors up to twofold.", "doubts": ["Some of these results are doubtful; see the notes after them."], "with_the_phonons'_scattering": "Its phonons weren't calculated, so its stability is unchecked too.", "Hall_coefficient_at_295_K_for_assumed_scattering_1e-10_m3_C": {"r²SCAN": {"equal_mean_free_paths": {"field along a": -1.43, "field along c": -9.74, "mean": -4.2}, "equal_relaxation_times": {"field along a": 2.29, "field along c": -12.1, "mean": -2.52}}, "PBEsol": {"equal_mean_free_paths": {"field along a": -1.54, "field along c": -10.9, "mean": -4.66}, "equal_relaxation_times": {"field along a": 2.35, "field along c": -12.9, "mean": -2.74}}, "LAK": {"equal_mean_free_paths": {"field along a": -1.54, "field along c": -10.0, "mean": -4.37}, "equal_relaxation_times": {"field along a": 2.35, "field along c": -13.5, "mean": -2.92}}, "HSE06": {"equal_mean_free_paths": {"field along a": -1.22, "field along c": -11.5, "mean": -4.66}, "equal_relaxation_times": {"field along a": 1.59, "field along c": -14.1, "mean": -3.64}}, "r²SCAN with spin–orbit coupling": {"equal_mean_free_paths": {"field along a": -1.09, "field along c": -9.73, "mean": -3.97}, "equal_relaxation_times": {"field along a": 2.52, "field along c": -12.1, "mean": -2.35}}}, "its_mean_for_equal_paths": {"sign": "All 5 methods with a value have it negative, though they share that assumption.", "range_across_methods_1e-10_m3_C": 0.69, "as_percent_of_their_mean_size": 16.0}, "from_that_mean": {"r²SCAN": {"sign": "as of electrons", "Hall_density_1e22_per_cm3": 1.49, "Hall_density_per_atom": 0.149, "Hall_mobility_for_each_nm_of_path_cm2_V_s": 1.87}, "PBEsol": {"sign": "as of electrons", "Hall_density_1e22_per_cm3": 1.34, "Hall_density_per_atom": 0.134, "Hall_mobility_for_each_nm_of_path_cm2_V_s": 2.06}, "LAK": {"sign": "as of electrons", "Hall_density_1e22_per_cm3": 1.43, "Hall_density_per_atom": 0.143, "Hall_mobility_for_each_nm_of_path_cm2_V_s": 1.92}, "HSE06": {"sign": "as of electrons", "Hall_density_1e22_per_cm3": 1.34, "Hall_density_per_atom": 0.134, "Hall_mobility_for_each_nm_of_path_cm2_V_s": 2.06}, "r²SCAN with spin–orbit coupling": {"sign": "as of electrons", "Hall_density_1e22_per_cm3": 1.57, "Hall_density_per_atom": 0.157, "Hall_mobility_for_each_nm_of_path_cm2_V_s": 1.75}}, "by_band_in_r²SCAN_for_equal_paths": {"about": "The bands near the Fermi level, upwards in energy, but for those with next to no part. Two that a screw axis sticks together on a face of the zone count as one.", "bands": [{"percent_of_the_conductivity": 47.0, "part_of_the_mean_Hall_coefficient_1e-10_m3_C": 3.27}, {"percent_of_the_conductivity": 41.3, "part_of_the_mean_Hall_coefficient_1e-10_m3_C": -3.52}, {"percent_of_the_conductivity": 11.4, "part_of_the_mean_Hall_coefficient_1e-10_m3_C": -3.64}, {"percent_of_the_conductivity": 0.3, "part_of_the_mean_Hall_coefficient_1e-10_m3_C": -0.315}]}, "magnetoresistance": {"about": "The rise of the resistivity in a field, in % and to no finer than 0.001, for equal paths. It depends only on the field times the path. A mean is over fields and currents along x, y and z. These values have no lab check.", "transverse_mean": {"r²SCAN": {"100 T nm": 2.3, "1000 T nm": 49.0}, "PBEsol": {"100 T nm": 2.3, "1000 T nm": 49.0}, "LAK": {"100 T nm": 2.3, "1000 T nm": 49.0}, "HSE06": {"100 T nm": 2.6, "1000 T nm": 50.0}, "r²SCAN with spin–orbit coupling": {"100 T nm": 2.1, "1000 T nm": 48.0}}, "longitudinal_mean": {"r²SCAN": {"100 T nm": 1.0, "1000 T nm": 24.0}, "PBEsol": {"100 T nm": 1.0, "1000 T nm": 24.0}, "LAK": {"100 T nm": 1.0, "1000 T nm": 23.0}, "HSE06": {"100 T nm": 1.1, "1000 T nm": 22.0}, "r²SCAN with spin–orbit coupling": {"100 T nm": 0.89, "1000 T nm": 24.0}}, "in_r²SCAN_at_100_T_nm": {"field along x": {"current along x": 1.2, "current along y": 2.4, "current along z": 2.2}, "field along y": {"current along x": 2.4, "current along y": 1.2, "current along z": 2.2}, "field along z": {"current along x": 2.2, "current along y": 2.2, "current along z": 0.66}}}, "Fermi_surface": {"r²SCAN": {"rho_lambda_1e-16_ohm_m2": {"along a": 23.1, "along c": 21.3, "mean": 22.5}, "mean_speed_1e5_m_s": 3.51, "ballistic_conductance_1e15_S_m2": {"(001)": 0.33, "(100)": 0.326, "(110)": 0.32, "(101)": 0.341, "(111)": 0.333}}, "PBEsol": {"rho_lambda_1e-16_ohm_m2": {"along a": 23.2, "along c": 21.6, "mean": 22.6}, "mean_speed_1e5_m_s": 3.51, "ballistic_conductance_1e15_S_m2": {"(001)": 0.325, "(100)": 0.325, "(110)": 0.317, "(101)": 0.339, "(111)": 0.332}}, "LAK": {"rho_lambda_1e-16_ohm_m2": {"along a": 23.4, "along c": 21.5, "mean": 22.7}, "mean_speed_1e5_m_s": 3.51, "ballistic_conductance_1e15_S_m2": {"(001)": 0.325, "(100)": 0.322, "(110)": 0.316, "(101)": 0.338, "(111)": 0.33}}, "HSE06": {"rho_lambda_1e-16_ohm_m2": {"along a": 22.9, "along c": 22.1, "mean": 22.6}, "mean_speed_1e5_m_s": 4.38, "ballistic_conductance_1e15_S_m2": {"(001)": 0.318, "(100)": 0.327, "(110)": 0.319, "(101)": 0.339, "(111)": 0.333}}, "r²SCAN with spin–orbit coupling": {"rho_lambda_1e-16_ohm_m2": {"along a": 23.4, "along c": 21.5, "mean": 22.7}, "mean_speed_1e5_m_s": 3.48, "ballistic_conductance_1e15_S_m2": {"(001)": 0.326, "(100)": 0.322, "(110)": 0.315, "(101)": 0.338, "(111)": 0.33}}}, "at_0_K": {"Hall_coefficient_1e-10_m3_C": {"r²SCAN": {"equal_mean_free_paths": {"field along a": -2.62, "field along c": -12.0, "mean": -5.76}, "equal_relaxation_times": {"field along a": 2.23, "field along c": -12.5, "mean": -2.69}}}, "largest_change_of_a_component_with_finer_meshes_and_sheets_in_r²SCAN": {"equal_mean_free_paths": {"1e-10_m3_C": 0.019, "percent_of_the_largest_component": 0.2}, "equal_relaxation_times": {"1e-10_m3_C": 0.013, "percent_of_the_largest_component": 0.1}}}, "copper_calculated_likewise": {"Hall_coefficient_at_295_K_1e-10_m3_C": {"with_the_phonons'_scattering": {"r²SCAN": -0.399, "PBEsol": -0.389, "RPBE": -0.477}, "equal_mean_free_paths": {"r²SCAN": -0.357, "PBEsol": -0.358, "LAK": -0.35, "HSE06": -0.375}, "equal_relaxation_times": {"r²SCAN": -0.452, "PBEsol": -0.453, "LAK": -0.444, "HSE06": -0.472}}, "transverse_magnetoresistance_at_100_T_nm_percent": {"r²SCAN": 0.027, "PBEsol": 0.027, "LAK": 0.027, "HSE06": 0.028}}, "structure_in_r²SCAN": {"conventional_cell": {"lengths_A": [7.5114, 7.5114, 8.507], "angles_deg": [90.0, 90.0, 90.0]}, "primitive_vectors_A": [[-3.7557, 3.7557, 4.2535], [3.7557, -3.7557, 4.2535], [3.7557, 3.7557, -4.2535]], "fractional_sites": [["Y", 0.75, 0.25, 0.5], ["Y", 0.25, 0.75, 0.5], ["Y", 0.2962, 0.2962, 0.0], ["Y", 0.7038, 0.7038, 0.0], ["Ni", 0.0, 0.2274, 0.2274], ["Ni", 0.0, 0.7726, 0.7726], ["Ni", 0.2274, 0.0, 0.2274], ["Ni", 0.7726, 0.0, 0.7726], ["B", 0.3881, 0.2236, 0.6117], ["B", 0.6119, 0.7764, 0.3883], ["B", 0.2236, 0.6119, 0.8356], ["B", 0.7764, 0.3881, 0.1644], ["B", 0.3881, 0.7764, 0.1644], ["B", 0.6119, 0.2236, 0.8356], ["B", 0.2236, 0.3881, 0.6117], ["B", 0.7764, 0.6119, 0.3883], ["B", 0.3854, 0.3854, 0.466], ["B", 0.9194, 0.9194, 0.534], ["B", 0.3854, 0.9194, 0.0], ["B", 0.9194, 0.3854, 0.0], ["B", 0.0806, 0.6146, 0.0], ["B", 0.6146, 0.0806, 0.0], ["B", 0.0806, 0.0806, 0.466], ["B", 0.6146, 0.6146, 0.534]]}, "notes_on_the_results": {"doubts": ["In HSE06 the program warned of a possible lower state, with a gap or unpaired spins, though true metals can get that warning too. None was searched for.", "For a field along at least one axis, the Hall coefficient's sign depends on the scattering."]}, "run_times": ["r²SCAN relaxation of the crystal, with a search for lower electronic states, in our DFT code (24 atoms): 654 s on 32 vCPUs (AMD EPYC 9755).", "r²SCAN Fermi sheets at 295 K, with their orbits in a magnetic field, in our DFT code, in which at least one calculation stopped for want of memory: 265 s on 16 vCPUs (Intel Xeon).", "r²SCAN Fermi sheets at 295 K, with their orbits in a magnetic field, in our DFT code (24 atoms): 73 s on 16 vCPUs (AMD EPYC).", "r²SCAN Fermi sheets at 0 K, with their orbits in a magnetic field, in our DFT code, 2 runs (24 atoms): 43 to 164 s each on 16 vCPUs (AMD EPYC, Intel Xeon).", "PBEsol Fermi sheets at 295 K, with their orbits in a magnetic field, in our DFT code (24 atoms): 289 s on 16 vCPUs (Intel Xeon).", "LAK Fermi sheets at 295 K, with their orbits in a magnetic field, in our DFT code, in which at least one calculation stopped for want of memory: 177 s on 16 vCPUs (AMD EPYC).", "LAK Fermi sheets at 295 K, with their orbits in a magnetic field, in our DFT code (24 atoms): 46 s on 16 vCPUs (AMD EPYC).", "HSE06 Fermi sheets at 295 K, with their orbits in a magnetic field, in our DFT code, in which at least one calculation stopped for want of memory: 366 s on 16 vCPUs (Intel Xeon).", "HSE06 Fermi sheets at 295 K, with their orbits in a magnetic field, in our DFT code (24 atoms): 132 s on 16 vCPUs (Intel Xeon).", "r²SCAN with spin–orbit coupling Fermi sheets at 295 K, with their orbits in a magnetic field, in our DFT code, in which at least one calculation stopped for want of memory: 455 s on 16 vCPUs (Intel Xeon).", "r²SCAN with spin–orbit coupling Fermi sheets at 295 K, with their orbits in a magnetic field, in our DFT code (24 atoms): 112 s on 16 vCPUs (AMD EPYC).", "r²SCAN Fermi sheets at 295 K, for the sum over their triangles, in our DFT code (24 atoms): 191 s on 16 vCPUs (AMD EPYC).", "LAK Fermi sheets at 295 K, for the sum over their triangles, in our DFT code (24 atoms): 99 s on 16 vCPUs (Intel Xeon).", "HSE06 Fermi sheets at 295 K, for the sum over their triangles, in our DFT code (24 atoms): 107 s on 16 vCPUs (AMD EPYC).", "r²SCAN with spin–orbit coupling Fermi sheets at 295 K, for the sum over their triangles, in our DFT code (24 atoms): 183 s on 16 vCPUs (AMD EPYC)."]}